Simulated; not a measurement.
{"formula": "Ba3AgPdO6", "space_group": "R-3c", "property": "relaxed structure and formation energy", "method": {"name": "r²SCAN", "program": "dft", "known_error": "On oxides and halides in our tests, it missed measured formation enthalpies by 0.07 eV per atom and volumes by 1% on average. Its competing phases and elements may have used any of our builds. Put on one zero, their energies agreed within 0.13 meV per atom in nine of ten, but about one magnetic run in fifty ended in another state."}, "notes": ["The hull is built from a list of measured and predicted phases of these elements, in the same method. Most of those were relaxed by a learned potential and then loosely by DFT, which in a few left the potential's cell as it was.", "In our tests the cohesive energies of 22 transition metals missed by 0.4 eV per atom on average, and a compound carries its elements' errors in proportion.", "The states at the Fermi level are averaged over about 0.1 eV.", "Our list of phases has no other structure of this formula, so none was compared.", "Without a U, r²SCAN can turn an insulating oxide or halide with moments into a metal.", "r²SCAN can give a metal moments that are too large, or that the real one lacks, and can choose the wrong order."], "caution": "Some of these results are doubtful; see the notes after them.", "values": {"formation_energy_eV_per_atom": -1.863, "energy_above_hull_meV_per_atom": 13, "cohesive_energy_eV_per_atom": 4.6, "band_gap_eV": 0.0, "states_at_fermi_level_per_eV_per_atom": 0.38, "unenhanced_sommerfeld_coefficient_mJ_per_K2_per_mol_of_atoms": 0.88, "density_g_per_cm3": 6.81, "volume_Å3_per_atom": 16.0, "magnetic_order": "ferromagnetic", "kind_of_order_is_decided_in_this_method": false, "net_moment_μB_per_formula_unit": 1.0, "dimensions_of_bonding": 3, "is_polar": false, "nearest_neighbours_Å": {"Pd–O": 2.02, "Ag–O": 2.4, "Ba–O": 2.69}, "neighbours": {"Ag": "6 O at 2.40 Å [distorted AgO₆ trigonal prism]", "Ba": "8 O at 2.69 to 2.84 Å", "Pd": "6 O at 2.02 Å [PdO₆ octahedron]", "O": "1 Pd at 2.02 Å, 1 Ag at 2.40 Å and 4 Ba at 2.69 to 2.84 Å"}, "shortest_distances_of_other_pairs_Å": {"Ag–Pd": 3.01, "Ba–Pd": 3.39, "Ag–Ba": 3.61, "Ba–Ba": 3.81}, "lowest_mixture_of_other_formulas": [{"formula": "Ba5Pd2O9", "space_group": "P321", "share_of_atoms": 0.485, "formation_energy_eV_per_atom": -2.133, "structure_is_by_analogy": true}, {"formula": "BaAgO2", "space_group": "P4/mmm", "share_of_atoms": 0.364, "formation_energy_eV_per_atom": -1.62, "structure_is_from": "the Materials Project"}, {"formula": "BaPdO3", "space_group": "P6_3cm", "share_of_atoms": 0.151, "formation_energy_eV_per_atom": -1.664, "structure_is_by_analogy": true}], "energy_above_that_mixture_meV_per_atom": 13}, "structure": {"cell": {"a": 10.071, "c": 12.023}, "sites": [["Ag", "6a", 0, 0, 0.25], ["Ba", "18e", 0.3585, 0, 0.25], ["Pd", "6b", 0, 0, 0], ["O", "36f", 0.0156, 0.1673, 0.3984]], "relaxed_in": "r²SCAN", "before_relaxation": {"source": "a guess, made by putting other elements into another crystal's structure, and relaxing or resizing it with learned potentials", "space_group": "R-3c", "cell": {"a": 10.087, "c": 12.019}, "sites": [["Ag", "6a", 0, 0, 0.25], ["Ba", "18e", 0.3584, 0, 0.25], ["Pd", "6b", 0, 0, 0], ["O", "36f", 0.0149, 0.1677, 0.3989]]}}, "notes_on_the_results": {"notes": ["A learned potential took the relaxation's first steps, and DFT finished it. Its relaxation looked for no distortion of lower symmetry, except any that an order of spins or orbitals brings. A separate calculation of its harmonic phonons, in the same method, gave an imaginary mode. That may mean that the crystal would distort at 0 K, but in a metal or a magnet it can also be only an error of that calculation. These values are for the structure as given.", "Through its 6 O, Ag shares faces with 2 Pd, edges with 9 Ba, and corners with 6 Ba. Through its 8 O, Ba shares faces with 4 Ba and 2 Pd, edges with 3 Ag and 4 Ba, and corners with 2 Ag, 4 Ba and 2 Pd. Through its 6 O, Pd shares faces with 2 Ag and 6 Ba, and corners with 6 Ba.", "The formation energy is relative to fcc Ag, bcc Ba, fcc Pd (ferromagnetic in r²SCAN, unlike the real metal; the moments lower that metal by about 10 meV per Pd atom) and O₂ molecules.", "The relaxed crystal is itself among the listed phases, one built by analogy with a form of NaBa₃PdO₆.", "The magnetic order is undecided, since the lowest states are too close to rank with confidence.", "The Ag ions lie on a symmetry axis and, by a rough count from the net moment, may have their d level partly filled. Uniform strains that split it led to no clearly lower state, but no run started from a Jahn–Teller distortion that alternates from ion to ion. So r²SCAN could have missed a gap that needs such a distortion, or an order of the orbitals or charges.", "Its Fermi level lies about 0.3 eV below a gap of about 1.5 eV, with 2 holes between them for every 22 atoms."]}, "run_times": {"relaxation_and_ground_state": ["The learned potential PET-MAD, first guess at the structure, which DFT may not use (22 atoms): 11 s on 4 vCPUs (Intel Xeon).", "r²SCAN single point, 3 runs (22 atoms): from 16 s (108 k-points, light settings) to 22 s (54 k-points, spin-polarised, light settings) on 4 vCPUs (AMD EPYC), summing to 59 s.", "r²SCAN single point, 17 runs (spin-polarised): from 12 s (22 atoms, 108 k-points, light settings) to 74 s (44 atoms, 64 k-points, light settings) on 16 vCPUs (AMD EPYC), summing to 7.7 min.", "r²SCAN relaxation (22 atoms, 108 k-points, spin-polarised, 5 steps): 19 s on 16 vCPUs (AMD EPYC).", "r²SCAN single point with band energies, 3 runs (22 atoms, 256 k-points, spin-polarised): from 27 s (bands at 17 k-points) to 42 s (bands at 100 k-points) on 16 vCPUs (AMD EPYC), summing to 1.7 min.", "Together these used 2.7 vCPU-hours."]}}